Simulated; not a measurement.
{"formula": "BaTi2O5", "space_group": "Pnma", "property": "spin–orbit splittings at the band edges", "method": {"name": "r²SCAN with spin–orbit coupling", "program": "dft", "known_error": "In our tests on 11 semiconductors with no atom heavier than tellurium, r²SCAN's split-off energies were typically 5% under the measured ones (in Carrier and Wei, arXiv:cond-mat/0403409), while its gaps are usually too narrow, and its spin splittings have had only one test against measurement (Sakano et al., arXiv:1205.3005)."}, "notes": ["The bands, and so the gap, were made self-consistent with spin–orbit coupling, with no atom moved.", "The crystal has an inversion, which with time reversal keeps every level twofold, so no band's spins are split.", "Coordinates of k are in the reciprocal axes of the conventional cell.", "The remaining notes are on the crystal's structure and ground state.", "In a wide-gap oxide of Ti, V, Nb, Ta, Mo or W, the gap in r²SCAN is typically 0 to 15% below the measured edge of absorption, by our tests."], "structure": {"cell": {"a": 10.31, "b": 3.918, "c": 10.913}, "sites": [["Ba", "4c", 0.05, 0.25, 0.177], ["Ti", "4c", 0.1469, 0.25, 0.5923], ["Ti", "4c", 0.2662, 0.25, 0.8974], ["O", "4c", 0.0996, 0.25, 0.9247], ["O", "4c", 0.1991, 0.25, 0.4169], ["O", "4c", 0.2655, 0.25, 0.7201], ["O", "4c", 0.3258, 0.25, 0.0694], ["O", "4c", 0.4895, 0.25, 0.8507]], "relaxed_in": "r²SCAN", "starting_structure": "a calculated one from the Materials Project"}, "values": {"r²SCAN_gap_without_the_coupling_eV": 3.3, "r²SCAN_gap_with_the_coupling_eV": 3.3, "valence_top_at": "near k = (0.39, 0.46, 0.33)", "conduction_bottom_at": "Γ", "valence_spin_splitting_meV": 0, "valence_spin_splitting_coefficient_α_eV_Å": 0, "conduction_spin_splitting_meV": 0, "conduction_spin_splitting_coefficient_α_eV_Å": 0}, "measured": ["Measured on BaTi2O5 (C2): band gap 3.4 eV (single crystal, optical absorption edge).", "Measured on BaTi2O5 (C2): optical gap 3.4 eV (roughly, at an unstated temperature, from the optical absorption edge, on a single crystal)."], "ground_state": {"method": "r²SCAN", "program": "dft", "energy_above_hull_meV_per_atom": 1, "magnetic_order": "none"}, "notes_on_the_results": {"notes": ["Without the coupling, neither edge is a threefold level that lies clear of the other bands, so no split-off energy is given."]}, "run_times": {"this_property": ["r²SCAN+SOC single point with band energies (32 atoms, 24 k-points, with a search for the band edges): 44 min on 16 vCPUs (AMD EPYC)."]}}